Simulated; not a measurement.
{"formula": "Tl2TcBr5Cl", "space_group": "I4mm", "property": "altermagnetism and spin splitting", "method": {"name": "r²SCAN+rVV10", "program": "dft", "known_error": "Its classing of a given order agreed with a second analysis for all 137 antiferromagnets in our tests, so it is as sure as the calculated order and structure."}, "notes": ["In the calculated order, spins are opposed in all of the Tc–Tc pairs at 7.15 Å and in none at 7.24 Å. The real crystal's pattern can be another.", "The values leave out spin–orbit coupling.", "The remaining notes are on the crystal's structure and ground state.", "Without a U, the gap in r²SCAN+rVV10 of a compound with moments on an open d shell can be several times too narrow.", "r²SCAN+rVV10 can choose the wrong magnetic order, or give one to a crystal that really has none."], "values": {"is_altermagnet": false, "largest_spin_moment_within_a_sphere_μB": 2.04}, "structure": {"cell": {"a": 7.239, "c": 9.978}, "sites": [["Tl", "4b", 0, 0.5, 0], ["Tc", "2a", 0, 0, 0.2525], ["Br", "2a", 0, 0, 0.0025], ["Br", "8c", 0.2451, 0.2451, 0.2505], ["Cl", "2a", 0, 0, 0.4886]], "relaxed_in": "r²SCAN+rVV10", "starting_structure": "a calculated one from the Alexandria database"}, "ground_state": {"method": "r²SCAN+rVV10", "program": "dft", "energy_above_hull_meV_per_atom": 2, "magnetic_order": "antiferromagnetic"}, "notes_on_the_results": {"notes": ["It isn't an altermagnet, since a translation takes one spin's atoms to the other's, which makes the two spins' bands the same at every k-point. None of the orders that were searched is one."]}}